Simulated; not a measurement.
{"formula": "C5H4MnN2O5", "space_group": "P2_1", "property": "Bader charges", "method": {"name": "r²SCAN+rVV10, with Bader's analysis of the density", "program": "our DFT code", "known_error": "In our tests on over 100 crystals, our DFT code's and VASP's mean charges of an element differed by 0.01 e in the median, and by about 0.3 e at most, in perchlorates, where our DFT code's match a calculation with all the electrons."}, "notes": ["Sites are numbered by element in the order of the structure's list, and are given only where an element's atoms differ by 0.05 e or more.", "A Bader charge is not an oxidation state: in a salt it's usually smaller, and in an alloy it also counts how the atoms share the space.", "Our own script averages the atoms' charges, and gives any maximum of the density on a bond between two like atoms of a non-metal or metalloid to those atoms.", "The remaining notes are on the crystal's structure and ground state.", "Without a U, the gap in r²SCAN+rVV10 of a compound with moments on an open d shell can be several times too narrow.", "r²SCAN+rVV10 can choose the wrong magnetic order, or give one to a crystal that really has none."], "structure": {"cell": {"a": 7.035, "b": 7.152, "c": 7.728, "beta": 117.66}, "sites": [["Mn", "2a", 0.2183, -0.002, 0.3438], ["C", "2a", 0.0667, 0.3241, 0.044], ["C", "2a", 0.1184, 0.7422, 0.6193], ["C", "2a", 0.147, 0.8213, 0.9644], ["C", "2a", 0.2211, 0.7885, 0.8292], ["C", "2a", 0.4916, 0.8503, 0.1183], ["O", "2a", 0.0657, 0.1718, 0.4623], ["O", "2a", 0.0778, 0.3928, 0.8994], ["O", "2a", 0.2295, 0.2571, 0.1918], ["O", "2a", 0.231, 0.7757, 0.5328], ["O", "2a", 0.4559, 0.5325, 0.4479], ["N", "2a", 0.3177, 0.8616, 0.1418], ["N", "2a", 0.4394, 0.8099, 0.9316], ["H", "2a", 0.3552, 0.6127, 0.4688], ["H", "2a", 0.3447, 0.3654, 0.7693], ["H", "2a", 0.3747, 0.4299, 0.3621], ["H", "2a", 0.4531, 0.2929, 0.1228]], "relaxed_in": "r²SCAN+rVV10", "starting_structure": "a measured one from the Crystallography Open Database"}, "values": {"mean_charges_e": {"Mn": 1.61, "C": 1.1, "O": -1.28, "N": -1.33, "H": 0.5}, "charges_of_unlike_sites_e": {"C1": 1.72, "C2": 1.76, "C3": 0.46, "C4": 0.43, "C5": 1.11, "H1": 0.64, "H2": 0.17, "H3": 0.64, "H4": 0.53}, "mean_basin_volumes_Å3": {"Mn": 10.0, "C": 7.5, "O": 16.5, "N": 14.0, "H": 2.9}}, "ground_state": {"method": "r²SCAN+rVV10", "program": "our DFT code", "energy_above_hull_meV_per_atom": 126, "magnetic_order": "antiferromagnetic"}, "run_times": {"this_property": ["Our DFT code, r²SCAN+rVV10 single point with Bader charges (34 atoms, 120 k-points, spin-polarised): 1.7 min on 16 vCPUs (AMD EPYC)."]}}